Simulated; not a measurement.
{"formula": "Dy5S7", "space_group": "C2/m", "property": "electric field gradients and quadrupole couplings", "method": {"name": "r²SCAN", "program": "our DFT code", "known_error": "In our tests on 74 crystals, 83 quadrupole couplings of various elements lay typically 10% from the measured ones, and within 25% four times in five, though small ones can be far off."}, "notes": ["The gradients are for atoms at rest. Vzz is the tensor's principal value of largest size. A coupling is the size of eQVzz/h, for the isotope's tabulated quadrupole moment Q (Stone, IAEA, INDC(NDS)-0833, 2021). A site's number counts its element's sites in the structure's order.", "In our tests on five metals of lanthanides with 4f in the core, each relaxed in both codes, our DFT code's and VASP's gradients at atoms other than the lanthanide and Pt differed by up to a quarter, and small ones and their asymmetries by more.", "Any hyperfine field from the 4f moments of Dy is left out.", "The remaining notes are on the crystal's structure and ground state.", "Dy is calculated as trivalent, with its 4f electrons held in the core, so their moment and levels are left out. Its PAW file is pslibrary's, regenerated with an added f projector that was set by agreement with VASP."], "caution": "Some of these results are doubtful; see the notes after them.", "values": {"sites": {"Dy1": {"Vzz_1e21_V_per_m2": null}, "Dy2": {"Vzz_1e21_V_per_m2": null}, "Dy3": {"Vzz_1e21_V_per_m2": null}, "S1": {"Vzz_1e21_V_per_m2": -0.89, "asymmetry": 0.79, "Vzz_axis": "at 76° to its shortest bond (to Dy)", "isotope": "33S", "quadrupole_coupling_size_MHz": 1.49, "highest_NQR_line_MHz": 0.818}, "S2": {"Vzz_1e21_V_per_m2": -1.94, "asymmetry": 0.94, "Vzz_axis": "along c (towards a neighbouring Dy)", "isotope": "33S", "quadrupole_coupling_size_MHz": 3.26, "highest_NQR_line_MHz": 1.85}, "S3": {"Vzz_1e21_V_per_m2": -2.4, "asymmetry": 0.1, "Vzz_axis": "at 64° to its shortest bond (to Dy)", "isotope": "33S", "quadrupole_coupling_size_MHz": 4.03, "highest_NQR_line_MHz": 2.02}, "S4": {"Vzz_1e21_V_per_m2": -1.42, "asymmetry": 0.02, "Vzz_axis": "towards a neighbouring Dy", "isotope": "33S", "quadrupole_coupling_size_MHz": 2.38, "highest_NQR_line_MHz": 1.19}}}, "structure": {"cell": {"a": 12.82, "b": 3.797, "c": 11.579, "beta": 104.65}, "sites": [["Dy", "2a", 0, 0, 0], ["Dy", "4i", 0.1117, 0, 0.4213], ["Dy", "4i", 0.3001, 0, 0.1878], ["S", "2d", 0, 0.5, 0.5], ["S", "4i", 0.0417, 0, 0.785], ["S", "4i", 0.2592, 0, 0.6473], ["S", "4i", 0.341, 0, 0.9486]], "relaxed_in": "r²SCAN", "starting_structure": "a calculated one from the Materials Project"}, "ground_state": {"method": "r²SCAN", "program": "our DFT code", "energy_above_hull_meV_per_atom": 0, "magnetic_order_without_4f_moments": "none"}, "notes_on_the_results": {"notes": ["In 10²¹ V/m², Vzz comes out as −8.2 (asymmetry 0.02) at Dy1, +2.57 (asymmetry 0.59) at Dy2 and +10.9 (asymmetry 0.92) at Dy3. That isn't given as a value, since the 4f electrons are frozen as a round shell, which leaves out their own gradient.", "By Löwdin's projections, S2's p orbital along the axis of Vzz holds 1.62 electrons, and the two across it 1.59 each on average; S3's p orbital along the axis of Vzz holds 1.64 electrons, and the two across it 1.58 each on average; S4's p orbital along the axis of Vzz holds 1.62 electrons, and the two across it 1.57 each on average. These counts move charge from anions to cations, so they compare only between sites with like neighbours, and to about 0.03 electron. In our tests an imbalance of under 0.2 electron followed the gradient poorly.", "Where the asymmetry is near 1, Vzz's sign and axis say little."]}, "run_times": {"this_property": ["Our DFT code, r²SCAN single point with electric field gradients, 2 runs (12 atoms): 10 s (400 k-points) and 13 s (750 k-points) on 16 vCPUs (AMD EPYC).", "Our DFT code, r²SCAN single point (12 atoms, 400 k-points): 13 s on 16 vCPUs (AMD EPYC).", "Together these used 9.6 vCPU-minutes."]}}